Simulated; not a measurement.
{"formula": "MgZrNiCu", "space_group": "F-43m", "property": "orbital make-up of the electronic states", "method": {"name": "r²SCAN, with Löwdin's projections of the states", "program": "our DFT code", "known_error": "In our tests on 61 crystals, our DFT code and VASP agreed within 0.05 eV on a centre and 1 point on a share nine times in ten, but another choice of orbitals often changes a share by 10 to 60% of itself, and typically moves a centre by 0.1 eV, or by 0.3 for an early metal's d and 0.7 for a metal's p."}, "notes": ["Our DFT code projects the states on free atoms' orbitals, made orthogonal by Löwdin's method, and our own script averages over energy, so counts and shares are approximate.", "A shell's centre is the mean energy of the middle 80% of its filled states, over all its element's atoms, and its marks are the means around their 10% and 90% points. Its count includes its share of the bonds, so a formally empty shell has one too.", "Energies are from the Fermi level, and states are counted down to −12 eV, or −17 for Zr 4d. A shell may have gaps between its marks, so its centre is a mean and needn't be a level. Weight in a distant band can pull a mark far out, and the centre too.", "Densities of states are of both spins, and are converged to about 5%, except beside narrow peaks and in dips. Those at the Fermi level are averaged over about 0.1 eV, so beside a steep edge they take in its tail.", "The rest of the states lies in shells that aren't named, such as most elements' outer s, or in no orbital, as between the atoms. Most metals' empty p shells aren't projected on, so their neighbours' counts and shares take in part of that weight."], "structure": {"cell": {"a": 6.281}, "sites": [["Mg", "4a", 0, 0, 0], ["Zr", "4b", 0.5, 0.5, 0.5], ["Ni", "4c", 0.25, 0.25, 0.25], ["Cu", "4d", 0.75, 0.75, 0.75]], "relaxed_in": "r²SCAN", "starting_structure": "a calculated one from the Alexandria database"}, "values": {"filled_shells": {"Zr 4d": {"electrons_per_atom": 3.5, "centre_eV": -2.22, "lower_mark_eV": -4.3, "upper_mark_eV": -0.3}, "Ni 3d": {"electrons_per_atom": 8.9, "centre_eV": -1.83, "lower_mark_eV": -2.8, "upper_mark_eV": -1.0}, "Cu 3d": {"electrons_per_atom": 9.7, "centre_eV": -3.43, "lower_mark_eV": -4.0, "upper_mark_eV": -2.5}}, "states_at_the_fermi_level_per_eV_per_atom": 0.77, "mean_states_per_eV_per_atom_in_ranges_from_the_fermi_level": {"−1.5 to 0 eV": 0.68, "−0.3 to 0 eV": 0.73, "0 to 0.3 eV": 0.75, "0 to 1.5 eV": 0.43}, "shares_at_the_fermi_level_percent": {"Zr 4d": 47, "Ni 3d": 21, "Cu 3d": 6, "the rest": 26}, "states_at_the_fermi_level_per_eV_per_atom_of_its_element": {"Zr 4d": 1.45, "Ni 3d": 0.64, "Cu 3d": 0.2}}, "ground_state": {"method": "r²SCAN", "program": "our DFT code", "energy_above_hull_meV_per_atom": 59, "magnetic_order": "none"}, "notes_on_the_results": {"notes": ["Within 1.5 eV of the Fermi level the density of states, per eV and atom and averaged over about 0.1 eV, is highest (1.39) at the lower end of that range. Within 1.5 eV of the Fermi level it is lowest (0.22) at +0.65 eV."]}, "run_times": {"this_property": ["Our DFT code, r²SCAN single point with density of states (4 atoms, 10×10×10 k-mesh, 18×18×18 k-mesh for the density of states): 18 s on 4 vCPUs (AMD EPYC)."]}}